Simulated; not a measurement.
{"material": "amorphous SiO₂/largely crystalline HfO₂ with an oxide layer of 75% B and 25% P", "family": "dipole layers between amorphous silica and largely crystalline hafnia", "design": {"dopant": "P", "codopant": "B", "share": 75}, "added_cations_1e14_per_cm2": {"B": 5.44, "P": 1.81}, "method": "Learned potentials made this structure. NEP89 quenched the two films, and PET-MAD relaxed them, and then, with every mass set to 25 u, melted the middle of the stack at 5000 K, held it at 3200 K for 4.5 ps, cooled it to 1400 K in 9 ps and then to 100 K, and relaxed it. r²SCAN at 500 eV (PAW, Γ point, dipole correction) then relaxed it for up to 12 steps, towards 0.12 eV/Å. Atoms tagged 0 stayed where the potentials put them, and those tagged 2 moved as one body. The undoped stacks' and crystalline oxides' values were calculated beforehand in the DFT code, with the same PAW files. A threshold shift is the vacuum step of a blank, which is the same stack with a layer of HfO₂, less this stack's. In trials with P alone, no chain of bonds joined the silica to the hafnia in 3 of 16 cells. The shift of such a cell is that of two separate faces with the oxide between them, and not of a bonded gate stack.", "check_against_measurements": "This method missed its check: for six elements, differences between mean shifts were 0.32 V off, where 0.25 was allowed and predicting no change gives 0.44. That supports a large change's direction, and not its size. The other quantities are unchecked. No measured shift was compared for B. No measured shift was compared for P.", "limits": "There is no silicon channel, gate metal or fixed charge, and the layer was put at the interface by hand. The potentials have no explicit long-range electrostatics. PET-MAD's energies favour large dipoles more than r²SCAN's do, so it probably exaggerates differences between layers. The slab's free faces can set its gap. The melt's height is fixed by an assumed volume for each oxide, which the added thickness mostly repeats.", "note": "This is one small glass. Its step scatters from glass to glass by 0.6 to 1.2 V, depending on the layer, so only the mean of many is a prediction. A state's shares are as the DFT code divides it among the atoms, and another division would give other shares.", "zero_of_the_shifts": "The blank only adds HfO₂ to HfO₂, which should shift nothing, yet its vacuum step lies 0.26 ± 0.05 V from that of the stack with no layer, for an unknown cause. So the zero of these shifts is unsure by about that much, and those from the blank were mostly more negative than the measured ones.", "threshold_shift_of_all_cells_V": {"mean": -0.31, "standard_error": 0.099, "cells": 124, "mean_from_the_stack_with_no_layer": -0.061}, "r2SCAN": {"vacuum_step_hafnia_less_silica_eV": -0.491, "slab_gap_eV": 3.974, "highest_filled_state_shares": {"Si": 0.0, "O": 0.95, "Hf": 0.05, "B": 0.0, "P": 0.0}, "lowest_empty_state_shares": {"Si": 0.03, "O": 0.42, "Hf": 0.53, "B": 0.01, "P": 0.0}, "threshold_shift_V": -1.911, "largest_force_left_eV_per_angstrom": 0.115, "dopants": {"B": {"effective_coordination_number": 3.08, "oxygen_bond_angstrom": 1.389, "share_of_its_oxygens_on_Si": 0.47, "share_of_its_oxygens_on_Hf": 0.37}, "P": {"effective_coordination_number": 3.98, "oxygen_bond_angstrom": 1.538, "share_of_its_oxygens_on_Si": 0.25, "share_of_its_oxygens_on_Hf": 0.38}}, "Si_O_Si_bridges": 41, "oxygens_on_one_Si": 14, "O_O_bonds": 0}, "structure_from_the_learned_potentials": {"cell_angstrom": [10.5, 10.5, 29.0], "elements": "Si O O O O O Si Si Si O O Si O O O O Si O Si O O Si Si O O O Si O O Si O O Si Si O Si O Si O O Si Si Si O O O O O Si O O O O O O O O O Si O O O Si O Si O Si O O O Si O Hf Hf Hf O O O O O O O O O O O O Hf Hf Hf O O Hf Hf Hf O Hf Hf O Hf Hf O O O O O Hf O O O Hf Hf O Hf O O O Hf O Hf O O O O O O O O Hf O O O O O O Hf Hf Hf O Hf O O O O O O O B O O O O O B O P B B B O B O O P O O", "tags": "1110001011101001010110000001010001111000110010010101001010110110100101012222112221122111111211222121212111221111211122122111122222122121222111221111111111111111111111", "positions_angstrom": [[1.17, 5.181, 13.621], [8.825, 5.288, 9.853], [4.608, 9.064, 12.061], [1.648, 9.165, 5.578], [3.771, 7.743, 5.201], [7.476, 1.032, 5.841], [3.809, 9.379, 10.625], [8.667, 5.42, 8.255], [7.816, 5.732, 11.046], [2.295, 9.742, 11.047], [5.635, 3.556, 12.551], [5.131, 8.196, 5.988], [10.396, 8.603, 11.446], [7.151, 5.95, 8.135], [3.136, 3.356, 7.144], [7.973, 7.346, 11.31], [9.757, 3.975, 6.232], [7.115, 3.866, 15.407], [4.71, 3.02, 7.116], [4.514, 0.166, 9.899], [1.732, 4.26, 9.382], [0.182, 9.459, 6.194], [2.316, 7.725, 5.897], [6.136, 0.165, 7.864], [9.752, 8.157, 5.857], [8.655, 4.036, 7.421], [6.038, 0.501, 6.304], [0.439, 0.602, 12.46], [9.465, 2.635, 5.427], [1.944, 3.917, 10.964], [4.958, 1.707, 6.178], [1.26, 6.576, 5.478], [10.224, 6.617, 6.042], [3.913, 6.158, 13.918], [4.444, 7.755, 14.229], [5.657, 1.145, 9.169], [10.46, 9.248, 17.996], [5.891, 5.716, 7.146], [1.317, 1.88, 8.445], [0.708, 3.971, 6.949], [7.752, 1.052, 11.623], [4.962, 4.671, 11.605], [0.189, 0.71, 8.604], [9.818, 6.382, 7.614], [8.987, 8.427, 13.54], [0.458, 9.828, 7.77], [9.933, 0.17, 5.479], [6.818, 1.404, 10.299], [9.016, 1.282, 6.195], [3.604, 3.916, 11.038], [6.062, 6.858, 5.972], [0.012, 0.271, 10.094], [9.345, 1.273, 7.816], [4.539, 5.926, 8.037], [2.304, 6.271, 14.082], [2.402, 7.455, 7.507], [8.479, 5.03, 12.352], [9.585, 5.311, 5.304], [0.73, 9.979, 11.315], [3.749, 7.954, 9.825], [4.741, 8.423, 7.558], [1.414, 5.02, 12.019], [8.986, 9.249, 14.934], [5.104, 2.772, 8.66], [8.829, 8.577, 11.946], [5.697, 9.625, 5.481], [1.774, 3.389, 8.014], [0.997, 2.629, 11.351], [5.662, 4.224, 6.546], [6.261, 5.262, 10.767], [3.788, 7.325, 8.314], [8.111, 9.968, 11.524], [4.338, 4.5, 23.36], [7.838, 9.752, 23.378], [6.087, 1.835, 22.263], [7.838, 0.72, 21.985], [2.619, 7.291, 20.145], [4.151, 0.155, 16.436], [6.089, 8.458, 23.747], [4.339, 3.247, 21.775], [7.841, 8.502, 21.792], [9.931, 4.254, 19.029], [4.28, 7.434, 18.088], [6.085, 5.647, 23.792], [6.084, 0.401, 23.799], [7.55, 5.059, 19.09], [6.078, 2.42, 20.142], [0.868, 3.016, 19.598], [2.83, 5.964, 18.485], [6.121, 6.38, 18.488], [4.282, 2.319, 17.813], [4.338, 0.719, 21.978], [2.411, 3.294, 16.08], [9.39, 6.079, 18.467], [4.337, 9.754, 23.375], [0.837, 0.721, 21.978], [0.837, 4.501, 23.365], [6.032, 0.825, 17.421], [4.34, 8.499, 21.791], [5.572, 3.085, 14.404], [7.836, 4.5, 23.363], [4.82, 10.439, 18.893], [2.587, 0.404, 23.796], [2.67, 5.014, 16.78], [2.65, 1.849, 20.031], [3.731, 2.032, 14.963], [2.589, 7.09, 22.272], [9.584, 3.208, 23.738], [0.897, 6.708, 18.246], [1.633, 10.454, 16.835], [4.275, 3.22, 19.653], [0.815, 8.323, 19.572], [9.59, 8.46, 23.748], [4.267, 8.684, 19.71], [9.704, 7.201, 20.135], [7.858, 7.528, 18.141], [7.838, 5.975, 21.98], [9.587, 1.838, 22.267], [1.352, 3.828, 14.506], [9.589, 7.091, 22.273], [2.589, 5.648, 23.793], [2.402, 9.672, 19.404], [2.389, 4.397, 19.672], [7.44, 2.088, 17.948], [1.529, 2.434, 17.678], [2.589, 3.208, 23.73], [0.833, 3.248, 21.781], [9.589, 0.403, 23.799], [2.588, 1.837, 22.261], [7.837, 3.248, 21.778], [7.027, 9.647, 17.434], [9.587, 5.648, 23.793], [0.839, 5.973, 21.979], [4.438, 4.807, 14.689], [0.838, 8.498, 21.791], [7.979, 3.094, 19.543], [0.838, 9.755, 23.374], [6.088, 7.09, 22.271], [6.086, 3.206, 23.732], [2.903, 0.686, 18.162], [5.875, 7.447, 20.147], [10.434, 9.552, 15.564], [4.339, 5.973, 21.974], [2.588, 8.46, 23.745], [4.731, 4.974, 18.87], [8.85, 5.309, 16.583], [8.274, 8.253, 15.986], [7.745, 8.53, 17.203], [9.128, 1.978, 11.656], [7.856, 5.973, 14.387], [6.16, 1.21, 15.246], [10.171, 5.735, 13.89], [3.848, 10.289, 14.078], [3.961, 0.65, 15.204], [6.206, 9.537, 13.972], [7.569, 5.305, 15.771], [0.487, 9.745, 16.819], [8.879, 5.579, 13.525], [6.942, 0.456, 14.249], [4.403, 5.987, 12.386], [10.499, 1.775, 11.816], [6.408, 6.018, 16.436], [6.879, 1.257, 13.016], [4.795, 9.137, 13.602], [9.638, 1.983, 20.125], [8.227, 0.148, 14.696]]}, "structure_after_r2SCAN": {"cell_angstrom": [10.5, 10.5, 29.0], "elements": "Si O O O O O Si Si Si O O Si O O O O Si O Si O O Si Si O O O Si O O Si O O Si Si O Si O Si O O Si Si Si O O O O O Si O O O O O O O O O Si O O O Si O Si O Si O O O Si O Hf Hf Hf O O O O O O O O O O O O Hf Hf Hf O O Hf Hf Hf O Hf Hf O Hf Hf O O O O O Hf O O O Hf Hf O Hf O O O Hf O Hf O O O O O O O O Hf O O O O O O Hf Hf Hf O Hf O O O O O O O B O O O O O B O P B B B O B O O P O O", "tags": "1110001011101001010110000001010001111000110010010101001010110110100101012222112221122111111211222121212111221111211122122111122222122121222111221111111111111111111111", "positions_angstrom": [[1.123, 5.217, 13.598], [8.816, 5.274, 9.844], [4.575, 9.047, 12.044], [1.648, 9.165, 5.578], [3.771, 7.743, 5.201], [7.476, 1.032, 5.841], [3.791, 9.388, 10.618], [8.667, 5.42, 8.255], [7.796, 5.777, 11.008], [2.279, 9.773, 11.024], [5.6, 3.586, 12.474], [5.131, 8.196, 5.988], [10.384, 8.64, 11.464], [7.151, 5.95, 8.135], [3.136, 3.356, 7.144], [7.968, 7.399, 11.186], [9.757, 3.975, 6.232], [6.997, 3.94, 15.311], [4.71, 3.02, 7.116], [4.513, 0.168, 9.895], [1.701, 4.279, 9.362], [0.182, 9.459, 6.194], [2.316, 7.725, 5.897], [6.136, 0.165, 7.864], [9.752, 8.157, 5.857], [8.655, 4.036, 7.421], [6.038, 0.501, 6.304], [0.435, 0.644, 12.452], [9.465, 2.635, 5.427], [1.898, 3.969, 10.954], [4.958, 1.707, 6.178], [1.26, 6.576, 5.478], [10.224, 6.617, 6.042], [3.861, 6.182, 13.89], [4.405, 7.775, 14.221], [5.654, 1.148, 9.166], [10.269, 9.381, 17.884], [5.891, 5.716, 7.146], [1.317, 1.88, 8.445], [0.708, 3.971, 6.949], [7.732, 1.089, 11.607], [4.932, 4.728, 11.566], [0.189, 0.71, 8.604], [9.818, 6.382, 7.614], [8.865, 8.407, 13.48], [0.458, 9.828, 7.77], [9.933, 0.17, 5.479], [6.823, 1.43, 10.27], [9.016, 1.282, 6.195], [3.556, 3.99, 11.018], [6.062, 6.858, 5.972], [-0.005, 0.282, 10.09], [9.345, 1.273, 7.816], [4.539, 5.926, 8.037], [2.254, 6.328, 14.016], [2.402, 7.455, 7.507], [8.464, 5.112, 12.323], [9.585, 5.311, 5.304], [0.719, 10.011, 11.323], [3.732, 7.965, 9.815], [4.741, 8.423, 7.558], [1.337, 5.077, 11.982], [8.877, 9.267, 14.852], [5.104, 2.772, 8.66], [8.796, 8.607, 11.891], [5.697, 9.625, 5.481], [1.774, 3.389, 8.014], [0.972, 2.667, 11.341], [5.662, 4.224, 6.546], [6.237, 5.323, 10.737], [3.788, 7.325, 8.314], [8.094, 10.009, 11.493], [4.099, 4.65, 23.252], [7.599, 9.903, 23.27], [5.849, 1.986, 22.155], [7.599, 0.871, 21.878], [2.396, 7.437, 20.035], [3.998, 0.248, 16.357], [5.851, 8.608, 23.639], [4.1, 3.397, 21.667], [7.603, 8.652, 21.685], [9.701, 4.399, 18.978], [4.061, 7.57, 17.981], [5.847, 5.798, 23.685], [5.846, 0.552, 23.691], [7.319, 5.207, 19.016], [5.835, 2.56, 20.021], [0.637, 3.139, 19.485], [2.604, 6.095, 18.38], [5.895, 6.508, 18.384], [4.018, 2.509, 17.633], [4.099, 0.87, 21.87], [2.385, 3.362, 16.07], [9.181, 6.216, 18.396], [4.099, 9.904, 23.267], [0.599, 0.871, 21.871], [0.599, 4.652, 23.258], [5.864, 0.939, 17.358], [4.102, 8.65, 21.684], [5.5, 3.086, 14.314], [7.598, 4.65, 23.256], [4.608, 10.583, 18.804], [2.349, 0.554, 23.688], [2.503, 5.135, 16.679], [2.432, 1.986, 19.917], [3.641, 2.058, 14.813], [2.351, 7.24, 22.164], [9.346, 3.358, 23.631], [0.675, 6.845, 18.15], [1.468, 10.556, 16.712], [4.042, 3.357, 19.551], [0.599, 8.462, 19.48], [9.352, 8.611, 23.641], [4.044, 8.814, 19.612], [9.481, 7.355, 20.034], [7.633, 7.661, 18.068], [7.6, 6.126, 21.872], [9.348, 1.989, 22.159], [1.354, 3.854, 14.434], [9.351, 7.241, 22.166], [2.351, 5.799, 23.685], [2.186, 9.813, 19.301], [2.152, 4.531, 19.556], [7.219, 2.254, 17.862], [1.328, 2.549, 17.575], [2.35, 3.359, 23.623], [0.595, 3.398, 21.673], [9.35, 0.554, 23.692], [2.349, 1.987, 22.154], [7.599, 3.398, 21.67], [6.922, 9.821, 17.355], [9.349, 5.799, 23.685], [0.601, 6.123, 21.871], [4.352, 4.803, 14.636], [0.6, 8.649, 21.684], [7.758, 3.25, 19.46], [0.599, 9.905, 23.266], [5.85, 7.241, 22.164], [5.848, 3.356, 23.624], [2.692, 0.8, 18.062], [5.647, 7.585, 20.032], [10.344, 9.51, 15.448], [4.101, 6.123, 21.867], [2.349, 8.611, 23.638], [4.503, 5.114, 18.795], [8.682, 5.383, 16.538], [8.098, 8.347, 15.918], [7.578, 8.664, 17.13], [9.112, 2.005, 11.66], [7.772, 6.043, 14.326], [6.105, 1.256, 15.196], [10.122, 5.763, 13.91], [3.74, 10.276, 14.02], [3.818, 0.698, 15.108], [6.13, 9.59, 13.95], [7.424, 5.379, 15.694], [0.339, 9.817, 16.703], [8.836, 5.642, 13.515], [6.877, 0.508, 14.206], [4.388, 6.035, 12.367], [10.485, 1.815, 11.817], [6.249, 6.093, 16.33], [6.808, 1.302, 12.963], [4.732, 9.155, 13.587], [9.406, 2.122, 20.019], [8.177, 0.191, 14.591]]}, "run_times": ["melt and quench of 2 cells with the learned potential PET-MAD, 64 runs (166 atoms): 1,981 to 5,864 s each on 4 vCPUs (AMD EPYC, Intel Xeon).", "r²SCAN relaxation, 127 runs (166 atoms): 99 to 917 s each on 16 vCPUs (AMD EPYC, Intel Xeon).", "HSE06 single point, 4 runs (166 atoms): 399 to 1,049 s each on 16 vCPUs (AMD EPYC, Intel Xeon)."]}